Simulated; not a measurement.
{"material": "amorphous SiO₂/largely crystalline HfO₂ with an oxide layer of Ta", "family": "dipole layers between amorphous silica and largely crystalline hafnia", "design": {"dopant": "Ta", "codopant": null, "share": 50}, "added_cations_1e14_per_cm2": {"Ta": 7.26}, "method": "Learned potentials made this structure. NEP89 quenched the two films, and PET-MAD relaxed them, and then, with every mass set to 25 u, melted the middle of the stack at 5000 K, held it at 3200 K for 4.5 ps, cooled it to 1400 K in 9 ps and then to 100 K, and relaxed it. r²SCAN at 500 eV (PAW, Γ point, dipole correction) then relaxed it for up to 12 steps, towards 0.12 eV/Å. Atoms tagged 0 stayed where the potentials put them, and those tagged 2 moved as one body. The undoped stacks' and crystalline oxides' values were calculated beforehand in the DFT code, with the same PAW files. A threshold shift is the vacuum step of a blank, which is the same stack with a layer of HfO₂, less this stack's.", "check_against_measurements": "This method missed its check: for six elements, differences between mean shifts were 0.32 V off, where 0.25 was allowed and predicting no change gives 0.44. That supports a large change's direction, and not its size. The other quantities are unchecked.", "limits": "There is no silicon channel, gate metal or fixed charge, and the layer was put at the interface by hand. The potentials have no explicit long-range electrostatics. PET-MAD's energies favour large dipoles more than r²SCAN's do, so it probably exaggerates differences between layers. The slab's free faces can set its gap. The melt's height is fixed by an assumed volume for each oxide, which the added thickness mostly repeats.", "note": "This is one small glass. Its step scatters from glass to glass by 0.6 to 1.2 V, depending on the layer, so only the mean of many is a prediction. A state's shares are as the DFT code divides it among the atoms, and another division would give other shares.", "zero_of_the_shifts": "The blank only adds HfO₂ to HfO₂, which should shift nothing, yet its vacuum step lies 0.26 ± 0.05 V from that of the stack with no layer, for an unknown cause. So the zero of these shifts is unsure by about that much, and those from the blank were mostly more negative than the measured ones. This layer's mean shift is negative from the blank and positive from the stack with no layer, so the calculation doesn't show which way it moves a threshold.", "threshold_shift_of_all_cells_V": {"mean": -0.119, "standard_error": 0.067, "cells": 127, "mean_from_the_stack_with_no_layer": 0.142}, "r2SCAN": {"vacuum_step_hafnia_less_silica_eV": -1.858, "slab_gap_eV": 3.733, "highest_filled_state_shares": {"O": 0.94, "Si": 0.0, "Hf": 0.0, "Ta": 0.05}, "lowest_empty_state_shares": {"O": 0.33, "Si": 0.0, "Hf": 0.03, "Ta": 0.64}, "threshold_shift_V": 0.628, "largest_force_left_eV_per_angstrom": 0.088, "dopants": {"Ta": {"effective_coordination_number": 4.45, "oxygen_bond_angstrom": 1.896, "share_of_its_oxygens_on_Si": 0.08, "share_of_its_oxygens_on_Hf": 0.46}}, "Si_O_Si_bridges": 47, "oxygens_on_one_Si": 2, "O_O_bonds": 0}, "structure_from_the_learned_potentials": {"cell_angstrom": [10.5, 10.5, 30.0], "elements": "O Si O O Si Si O O O O O Si O Si O Si O O Si O O O O Si Si O Si O Si O Si O O O Si Si O O Si O O O Si O Si O Si Si Si O O O Si Si O O O Si O O O O O O O Si O O O O O O O O O Hf Hf O O O O O O O O Hf O O O O O O O Hf O O O O O O Hf Hf O O O O Hf O Hf Hf O O O Hf Hf O O O O Hf O O O Hf O Hf O O O Hf Hf Hf O Hf O Hf O Hf Hf Hf Hf O O Hf O O O O O Ta O O O O O Ta Ta O Ta Ta O Ta O O Ta O O O Ta O O O", "tags": "1000001100100110001011011011110010101011100100010011000011100010000010102122111222221221122212122111122111111221111212211121222222222211112211111111111111111111111111111111", "positions_angstrom": [[8.408, 9.464, 9.711], [5.124, 1.172, 6.306], [5.323, 3.706, 8.644], [8.865, 1.651, 6.009], [7.66, 2.62, 6.528], [10.136, 1.412, 6.979], [7.653, 1.391, 12.432], [3.682, 0.426, 10.49], [8.237, 4.099, 6.275], [4.528, 6.225, 8.65], [0.206, 8.501, 12.328], [8.641, 9.618, 8.136], [7.549, 8.554, 5.284], [3.39, 0.99, 11.985], [2.783, 2.525, 11.934], [0.167, 6.698, 8.67], [8.772, 8.165, 7.434], [3.753, 8.69, 9.111], [2.816, 9.977, 9.497], [9.89, 0.076, 7.857], [9.246, 2.12, 10.37], [4.904, 1.082, 12.616], [0.75, 8.021, 7.874], [9.75, 7.321, 11.676], [0.895, 9.919, 11.853], [2.434, 0.303, 8.169], [7.29, 8.711, 10.643], [8.195, 7.814, 11.64], [2.14, 3.236, 10.613], [3.231, 4.217, 9.965], [5.025, 7.752, 8.694], [9.002, 6.321, 5.465], [6.145, 1.814, 10.371], [10.246, 2.674, 8.007], [9.167, 1.777, 11.963], [6.013, 2.256, 8.84], [9.484, 10.272, 15.608], [3.163, 4.462, 7.246], [0.043, 2.698, 9.604], [0.64, 3.975, 10.511], [6.455, 9.843, 11.404], [3.552, 1.296, 5.925], [1.809, 5.321, 6.944], [4.555, 8.052, 12.802], [9.44, 5.14, 6.494], [1.423, 5.681, 8.497], [2.34, 0.419, 6.56], [9.458, 4.625, 13.425], [8.935, 7.883, 5.825], [7.305, 10.165, 7.411], [1.443, 9.628, 10.338], [9.512, 3.145, 12.761], [4.047, 4.688, 8.638], [1.264, 8.144, 6.324], [5.156, 1.198, 7.944], [0.493, 4.634, 6.224], [6.261, 7.859, 9.741], [6.266, 0.903, 11.711], [10.246, 0.563, 12.139], [9.471, 5.82, 7.971], [0.996, 1.225, 6.154], [10.416, 8.448, 5.421], [9.722, 5.912, 12.481], [2.024, 6.709, 6.078], [6.22, 2.295, 5.816], [6.49, 9.203, 6.363], [7.465, 2.416, 8.132], [5.609, 8.139, 7.218], [10.279, 7.057, 10.171], [2.268, 9.375, 6.037], [1.499, 1.951, 9.79], [5.518, 10.246, 5.628], [4.412, 5.03, 24.666], [2.917, 6.935, 18.889], [6.896, 10.279, 22.898], [8.371, 3.28, 24.285], [9.373, 6.775, 20.619], [5.533, 8.364, 21.02], [3.995, 9.561, 15.357], [1.646, 3.276, 22.9], [4.414, 8.528, 24.663], [6.893, 3.28, 22.903], [9.618, 3.288, 22.698], [4.414, 1.529, 24.663], [1.122, 5.284, 17.23], [5.781, 5.03, 23.193], [4.371, 10.281, 22.706], [5.514, 3.22, 19.04], [8.236, 1.454, 20.78], [1.646, 6.776, 22.902], [1.972, 1.524, 24.713], [9.666, 1.531, 24.652], [8.222, 4.958, 20.913], [0.533, 5.027, 23.185], [0.604, 8.766, 17.458], [7.226, 8.53, 24.714], [1.971, 5.024, 24.715], [0.303, 1.639, 21.042], [7.15, 5.068, 17.137], [5.519, 1.595, 21.027], [1.494, 1.672, 19.232], [0.536, 8.525, 23.182], [4.368, 6.782, 22.707], [2.994, 4.982, 20.592], [8.336, 8.759, 20.34], [2.672, 7.229, 16.358], [6.779, 1.592, 19.264], [0.334, 3.354, 19.199], [6.827, 8.32, 18.978], [0.536, 1.526, 23.182], [7.227, 1.528, 24.713], [4.351, 5.034, 17.432], [3.023, 8.622, 20.753], [9.504, 10.364, 20.616], [4.158, 3.272, 20.53], [1.972, 8.527, 24.713], [0.266, 8.52, 21.077], [6.895, 6.779, 22.903], [1.649, 10.277, 22.897], [1.455, 5.084, 19.213], [7.978, 4.76, 14.173], [5.501, 6.654, 19.006], [9.664, 5.032, 24.659], [9.374, 3.281, 20.62], [9.666, 8.528, 24.654], [8.372, 6.778, 24.286], [4.366, 3.285, 22.708], [9.619, 6.78, 22.698], [7.224, 5.029, 24.716], [3.117, 3.275, 24.292], [8.372, 10.278, 24.283], [5.783, 1.529, 23.191], [9.622, 10.28, 22.698], [3.118, 10.275, 24.289], [7.987, 6.616, 19.161], [6.873, 4.932, 19.353], [3.042, 1.519, 20.553], [4.171, 6.788, 20.608], [3.118, 6.775, 24.292], [5.784, 8.53, 23.191], [4.329, 10.23, 20.574], [5.513, 5.013, 21.01], [0.245, 5.066, 21.031], [1.506, 8.508, 19.367], [5.056, 6.824, 15.439], [5.191, 8.621, 17.554], [10.253, 7.07, 15.388], [2.249, 10.486, 12.649], [3.391, 1.526, 16.498], [7.134, 4.011, 15.703], [5.92, 0.946, 17.299], [8.095, 8.406, 17.318], [0.611, 10.353, 19.364], [2.616, 4.187, 15.424], [5.393, 3.366, 15.645], [4.273, 6.89, 17.233], [9.686, 8.517, 16.399], [8.351, 2.612, 16.057], [9.377, 1.212, 16.831], [3.674, 3.405, 16.658], [2.301, 6.672, 14.006], [4.39, 10.453, 17.001], [0.109, 4.605, 14.552], [8.599, 0.584, 18.378], [1.309, 5.79, 15.438], [0.335, 6.823, 19.238], [2.808, 3.257, 18.527], [0.578, 1.598, 17.25], [3.826, 7.843, 14.362], [8.049, 3.262, 19.002], [6.046, 10.189, 19.481], [3.278, 10.236, 18.61]]}, "structure_after_r2SCAN": {"cell_angstrom": [10.5, 10.5, 30.0], "elements": "O Si O O Si Si O O O O O Si O Si O Si O O Si O O O O Si Si O Si O Si O Si O O O Si Si O O Si O O O Si O Si O Si Si Si O O O Si Si O O O Si O O O O O O O Si O O O O O O O O O Hf Hf O O O O O O O O Hf O O O O O O O Hf O O O O O O Hf Hf O O O O Hf O Hf Hf O O O Hf Hf O O O O Hf O O O Hf O Hf O O O Hf Hf Hf O Hf O Hf O Hf Hf Hf Hf O O Hf O O O O O Ta O O O O O Ta Ta O Ta Ta O Ta O O Ta O O O Ta O O O", "tags": "1000001100100110001011011011110010101011100100010011000011100010000010102122111222221221122212122111122111111221111212211121222222222211112211111111111111111111111111111111", "positions_angstrom": [[8.421, 9.45, 9.71], [5.124, 1.172, 6.306], [5.323, 3.706, 8.644], [8.865, 1.651, 6.009], [7.66, 2.62, 6.528], [10.136, 1.412, 6.979], [7.688, 1.456, 12.44], [3.698, 0.432, 10.483], [8.237, 4.099, 6.275], [4.528, 6.225, 8.65], [0.231, 8.513, 12.331], [8.641, 9.618, 8.136], [7.549, 8.554, 5.284], [3.415, 0.999, 11.977], [2.786, 2.523, 11.927], [0.167, 6.698, 8.67], [8.772, 8.165, 7.434], [3.753, 8.69, 9.111], [2.826, 9.981, 9.494], [9.89, 0.076, 7.857], [9.264, 2.116, 10.37], [4.93, 1.098, 12.605], [0.75, 8.021, 7.874], [9.781, 7.338, 11.668], [0.924, 9.927, 11.856], [2.434, 0.303, 8.169], [7.305, 8.71, 10.655], [8.215, 7.795, 11.643], [2.143, 3.237, 10.608], [3.233, 4.215, 9.963], [5.025, 7.752, 8.694], [9.002, 6.321, 5.465], [6.156, 1.822, 10.37], [10.246, 2.674, 8.007], [9.213, 1.794, 11.966], [6.013, 2.256, 8.84], [9.874, 10.215, 15.562], [3.163, 4.462, 7.246], [0.055, 2.694, 9.598], [0.647, 3.978, 10.499], [6.53, 9.878, 11.427], [3.552, 1.296, 5.925], [1.809, 5.321, 6.944], [4.942, 7.997, 12.756], [9.44, 5.14, 6.494], [1.423, 5.681, 8.497], [2.34, 0.419, 6.56], [9.711, 4.63, 13.404], [8.935, 7.883, 5.825], [7.305, 10.165, 7.411], [1.461, 9.634, 10.342], [9.639, 3.143, 12.757], [4.047, 4.688, 8.638], [1.264, 8.144, 6.324], [5.156, 1.198, 7.944], [0.493, 4.634, 6.224], [6.253, 7.882, 9.753], [6.307, 0.933, 11.718], [10.277, 0.569, 12.144], [9.471, 5.82, 7.971], [0.996, 1.225, 6.154], [10.416, 8.448, 5.421], [9.844, 5.926, 12.454], [2.024, 6.709, 6.078], [6.22, 2.295, 5.816], [6.49, 9.203, 6.363], [7.465, 2.416, 8.132], [5.609, 8.139, 7.218], [10.286, 7.083, 10.159], [2.268, 9.375, 6.037], [1.512, 1.952, 9.779], [5.518, 10.246, 5.628], [4.864, 4.98, 24.603], [3.322, 6.865, 18.837], [7.349, 10.229, 22.835], [8.824, 3.23, 24.222], [9.808, 6.723, 20.562], [5.982, 8.296, 20.95], [4.436, 9.529, 15.289], [2.099, 3.226, 22.836], [4.866, 8.478, 24.6], [7.346, 3.231, 22.84], [10.071, 3.238, 22.635], [4.867, 1.479, 24.6], [1.556, 5.204, 17.14], [6.234, 4.98, 23.13], [4.824, 10.232, 22.643], [5.956, 3.166, 18.988], [8.684, 1.399, 20.733], [2.099, 6.726, 22.839], [2.424, 1.474, 24.65], [10.119, 1.482, 24.588], [8.681, 4.906, 20.865], [0.985, 4.977, 23.122], [0.908, 8.725, 17.447], [7.678, 8.481, 24.651], [2.423, 4.974, 24.652], [0.756, 1.593, 20.98], [7.545, 5.0, 17.149], [5.973, 1.56, 20.973], [1.955, 1.617, 19.162], [0.988, 8.476, 23.119], [4.82, 6.732, 22.644], [3.439, 4.924, 20.521], [8.783, 8.715, 20.288], [3.047, 7.223, 16.318], [7.23, 1.544, 19.216], [0.782, 3.296, 19.132], [7.222, 8.264, 18.965], [0.989, 1.476, 23.119], [7.679, 1.479, 24.65], [4.746, 4.992, 17.36], [3.471, 8.586, 20.653], [9.951, 10.32, 20.545], [4.611, 3.224, 20.48], [2.424, 8.478, 24.65], [0.715, 8.446, 21.009], [7.348, 6.729, 22.84], [2.101, 10.227, 22.834], [1.894, 5.022, 19.138], [8.296, 4.796, 14.246], [5.906, 6.584, 18.946], [10.117, 4.982, 24.596], [9.83, 3.226, 20.561], [10.119, 8.478, 24.591], [8.825, 6.728, 24.223], [4.819, 3.235, 22.645], [10.071, 6.73, 22.634], [7.677, 4.979, 24.653], [3.569, 3.225, 24.229], [8.825, 10.228, 24.22], [6.236, 1.479, 23.128], [10.074, 10.23, 22.634], [3.571, 10.226, 24.226], [8.392, 6.58, 19.144], [7.317, 4.877, 19.318], [3.494, 1.48, 20.51], [4.598, 6.735, 20.548], [3.571, 6.726, 24.229], [6.237, 8.48, 23.128], [4.755, 10.204, 20.506], [5.958, 4.965, 20.962], [0.705, 5.016, 20.968], [1.907, 8.432, 19.294], [5.438, 6.814, 15.388], [5.565, 8.577, 17.547], [10.64, 7.017, 15.359], [2.289, 10.478, 12.649], [3.874, 1.508, 16.407], [7.531, 3.932, 15.726], [6.402, 0.879, 17.235], [8.436, 8.354, 17.274], [1.101, 10.298, 19.34], [3.013, 4.162, 15.275], [5.775, 3.335, 15.592], [4.656, 6.852, 17.179], [10.022, 8.462, 16.351], [8.786, 2.552, 16.042], [9.835, 1.154, 16.789], [4.044, 3.395, 16.554], [2.663, 6.686, 13.952], [4.843, 10.429, 16.931], [0.476, 4.598, 14.406], [9.092, 0.522, 18.354], [1.686, 5.752, 15.347], [0.744, 6.745, 19.156], [3.246, 3.206, 18.449], [1.047, 1.517, 17.192], [4.21, 7.819, 14.315], [8.494, 3.209, 18.966], [6.478, 10.152, 19.442], [3.727, 10.283, 18.531]]}, "run_times": ["melt and quench of 2 cells with the learned potential PET-MAD, 64 runs (172 atoms): 2,169 to 5,211 s each on 4 vCPUs (AMD EPYC, Intel Xeon).", "r²SCAN relaxation, 128 runs (172 atoms): 123 to 933 s each on 16 vCPUs (AMD EPYC, Intel Xeon).", "HSE06 single point, 4 runs (172 atoms): 501 to 856 s each on 16 vCPUs (AMD EPYC, Intel Xeon)."]}